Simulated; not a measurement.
{"material": "amorphous B₀.₆Sm₀.₄O₁.₅ on monolayer WSe₂", "family": "amorphous insulators on monolayer channels", "design": {"channel": "WSe2", "host": "B", "guest": "Sm", "share": 0.4, "nitrogen": 0}, "what": "one periodic stack of amorphous B₀.₆Sm₀.₄O₁.₅ and monolayer WSe₂, with two interfaces", "formula": "Sm22W12B32H8O85Se24", "method": "A stack is periodic, with one perfect trigonal prismatic sheet of 12 formula units between the two faces of a film of the insulator. The film was melted and quenched alone by the learned potential PET-MAD, with every mass set to 25 u, and four hydrogens on each face, which extra anions balance (two H₂O in an oxide). Restraints kept it within 21 Å, the anions apart, and each hydrogen on an anion near its face. That potential, with D3's dispersion, laid the sheet on the film and set the stack's height. Then r²SCAN+rVV10 relaxed its atoms for up to about eight steps at Γ, and r²SCAN at one other k-point lined up the sheet and the film's middle by the potentials at their atoms. The insulator's edges are medians over 6 cells of the glass alone, which PET-MAD quenched and r²SCAN relaxed. They are from PBE0 with 1/ε∞ of exact exchange, in one snapshot of PET-MAD's zero-point and 300 K vibrations. The sheet is cut from the 2H crystal, as r²SCAN+rVV10 relaxes that. Its edges are the free sheet's in HSE06, each moved as spin–orbit coupling moves r²SCAN's. The code is our DFT code, but for the crystal, the spin–orbit shifts and the glass's ε∞, which are VASP's.", "check_against_measurements": {"summary": "This method failed its check, against 20 barriers for holes by photoemission on MoS₂ and WS₂ of one or more layers. A change of insulator was 1.31 eV off (root mean square), where 0.5 was allowed and predicting no change gives 1.28. The values were 1.0 eV off, and the worst, one each of TiO₂ and ZnO, 2.5 eV. Three changes of channel on silica were 0.95 eV off, against 0.57. Six conduction edges by internal photoemission were from 0.4 eV too low to 1.4 eV too high. These figures are from before hydrogen was tethered to the anions in the melt. The channel's gap, which the barrier for electrons subtracts, is unchecked, as are the density, the permittivity and the bonds.", "properties": {}}, "known_limit": "Where our DFT code holds a lanthanide's 4f shell in the core, it uses pslibrary's PAW files with an added f projector. That projector was set by agreement with VASP, so a repeat in VASP isn't wholly independent.", "caveats": ["The barriers rest on the dipoles of the film's faces, which the potential and the assumed amount of hydrogen set, and the standard errors leave that out. The potential feels no long-range field, and nothing keeps a film unpolarised. So a stack's barriers are for the film's middle, between faces whose own can differ by 2 eV. An insulator that is grown on a sheet may meet it quite differently, and its screening of the sheet's gap isn't included.", "A stack has a gap if r²SCAN gives it over 0.3 eV at its one k-point. The others are averaged in, and the mean is unsound if they are the majority.", "The learned potential treated Sm as Y. DFT has Sm with its 4f shell in the core, so the edges leave out any 4f levels.", "By our own rule, a cell is partly crystallised if its cations' strongest Bragg peak is over half a perfect crystal's. Glassy ones have 0.15 to 0.4 of it, and some lie between.", "The hybrid's gaps of these glasses can miss those of real films by about 2 eV either way. Silica's is 9.9 eV against a measured 8.9 (Afanas'ev and Stesmans, 2000).", "The quick quench leaves defects in some films, such as molecules of water, or silicon with under four anions."], "this_stack": {"electron_barrier_ev": 2.211, "hole_barrier_ev": 3.27, "r2scan_gap_at_one_k_point_ev": 2.293}, "mean_of_all_stacks": {"electron_barrier_ev": 2.225, "hole_barrier_ev": 3.255, "percent_with_a_gap": 100.0}, "partly_crystallised": false, "strongest_bragg_peak_of_the_cations": 0.153, "closest_pair_across_without_hydrogen": {"atoms": "Se–O", "angstrom": 3.02}, "hydrogens_on_no_anion": 0, "oxygens_with_two_or_more_hydrogens": 2, "quench_ps": 14.4, "structure_from_learned_potential": {"lattice_angstrom": [[11.424, 0.0, 0.0], [-5.712, 9.894, 0.0], [0.0, 0.0, 26.051]], "sites_fractional": [["W", 0.1784, 0.6662, 0.0603], ["Se", 0.8454, 0.3332, 0.9963], ["Se", 0.8472, 0.3329, 0.1228], ["W", 0.3442, 0.9994, 0.0601], ["Se", 0.012, 0.6667, 0.9964], ["Se", 0.0121, 0.6667, 0.1244], ["W", 0.1774, 0.1658, 0.0607], ["Se", 0.8447, 0.8327, 0.9967], ["Se", 0.845, 0.8334, 0.1247], ["W", 0.3448, 0.4996, 0.0607], ["Se", 0.0116, 0.1655, 0.9963], ["Se", 0.011, 0.1663, 0.1244], ["W", 0.5114, 0.8328, 0.0603], ["Se", 0.1795, 0.5, 0.9964], ["Se", 0.1779, 0.4996, 0.1243], ["W", 0.5109, 0.3326, 0.0606], ["Se", 0.1779, 0.9997, 0.9964], ["Se", 0.178, 0.9993, 0.1246], ["W", 0.6783, 0.6668, 0.0608], ["Se", 0.3441, 0.3323, 0.9972], ["Se", 0.3446, 0.3328, 0.1247], ["W", 0.8448, 0.9995, 0.0605], ["Se", 0.5115, 0.6658, 0.9967], ["Se", 0.5114, 0.6668, 0.1245], ["W", 0.6778, 0.1658, 0.06], ["Se", 0.3449, 0.8329, 0.9963], ["Se", 0.3447, 0.8331, 0.1241], ["W", 0.8462, 0.5005, 0.0604], ["Se", 0.5111, 0.1667, 0.9964], ["Se", 0.5109, 0.1655, 0.1237], ["W", 0.0115, 0.8332, 0.0606], ["Se", 0.6785, 0.4996, 0.9972], ["Se", 0.6786, 0.4993, 0.1242], ["W", 0.0133, 0.333, 0.0598], ["Se", 0.678, 0.9993, 0.9964], ["Se", 0.6778, 0.0, 0.1243], ["O", 0.569, 0.9318, 0.7294], ["B", 0.5963, 0.7653, 0.4939], ["B", 0.2265, 0.7147, 0.4253], ["O", 0.9166, 0.78, 0.5876], ["O", 0.8707, 0.2576, 0.6339], ["O", 0.8952, 0.471, 0.4015], ["O", 0.4287, 0.3666, 0.4703], ["Sm", 0.359, 0.1847, 0.4068], ["B", 0.7197, 0.9091, 0.3052], ["B", 0.4453, 0.0312, 0.3142], ["Sm", 0.9466, 0.6106, 0.4683], ["O", 0.9993, 0.3447, 0.3663], ["B", 0.3299, 0.0633, 0.5361], ["O", 0.5872, 0.1226, 0.6482], ["O", 0.7498, 0.5982, 0.7958], ["O", 0.508, 0.1017, 0.4491], ["Sm", 0.5953, 0.1142, 0.7692], ["B", 0.8575, 0.6437, 0.5983], ["Sm", 0.7606, 0.3189, 0.5735], ["O", 0.1746, 0.2611, 0.423], ["O", 0.0867, 0.2835, 0.6227], ["O", 0.5222, 0.4938, 0.5996], ["O", 0.31, 0.1393, 0.4974], ["O", 0.3883, 0.3338, 0.6634], ["B", 0.062, 0.2175, 0.4533], ["B", 0.97, 0.2632, 0.603], ["O", 0.9269, 0.6231, 0.2884], ["O", 0.4068, 0.4694, 0.8238], ["B", 0.0301, 0.8748, 0.4311], ["Sm", 0.2918, 0.4842, 0.4604], ["O", 0.7236, 0.5303, 0.4494], ["Sm", 0.1315, 0.6263, 0.787], ["O", 0.3695, 0.0712, 0.3425], ["O", 0.0277, 0.2919, 0.2578], ["O", 0.4736, 0.6217, 0.2613], ["O", 0.8222, 0.8764, 0.3188], ["Sm", 0.9108, 0.9389, 0.5233], ["B", 0.9069, 0.3846, 0.3674], ["O", 0.1868, 0.5275, 0.6821], ["Sm", 0.8074, 0.2129, 0.2668], ["B", 0.0125, 0.0257, 0.6884], ["O", 0.9165, 0.7896, 0.401], ["O", 0.1779, 0.6001, 0.876], ["O", 0.5958, 0.3315, 0.3988], ["O", 0.222, 0.491, 0.2835], ["O", 0.4159, 0.2641, 0.816], ["O", 0.7031, 0.3006, 0.2186], ["B", 0.5867, 0.1771, 0.4882], ["O", 0.1547, 0.6803, 0.307], ["B", 0.9737, 0.6151, 0.6726], ["O", 0.8134, 0.1963, 0.7396], ["O", 0.0589, 0.0094, 0.5895], ["O", 0.0667, 0.6228, 0.6382], ["O", 0.2697, 0.7856, 0.7307], ["O", 0.2478, 0.3449, 0.7578], ["O", 0.5811, 0.1264, 0.3061], ["O", 0.5722, 0.5423, 0.6908], ["Sm", 0.7335, 0.0404, 0.6706], ["B", 0.5976, 0.238, 0.6679], ["B", 0.9881, 0.8961, 0.6179], ["O", 0.3042, 0.726, 0.6332], ["O", 0.1118, 0.7144, 0.4134], ["B", 0.6677, 0.3721, 0.2438], ["O", 0.5598, 0.8802, 0.6251], ["O", 0.9385, 0.2453, 0.5506], ["O", 0.2575, 0.3086, 0.5308], ["O", 0.3306, 0.9457, 0.5283], ["O", 0.9381, 0.4326, 0.5151], ["B", 0.293, 0.9139, 0.7245], ["O", 0.2653, 0.8281, 0.8337], ["O", 0.0132, 0.8399, 0.4829], ["O", 0.8602, 0.6123, 0.6497], ["Sm", 0.0658, 0.3067, 0.7102], ["O", 0.3743, 0.3499, 0.3515], ["Sm", 0.4556, 0.8959, 0.472], ["B", 0.3215, 0.4653, 0.784], ["O", 0.9651, 0.5987, 0.7234], ["O", 0.0169, 0.4908, 0.2541], ["Sm", 0.7482, 0.4999, 0.3489], ["O", 0.0385, 0.0811, 0.3215], ["O", 0.6765, 0.3584, 0.645], ["O", 0.9701, 0.0931, 0.4664], ["O", 0.328, 0.9998, 0.7683], ["O", 0.6196, 0.1298, 0.5304], ["O", 0.9737, 0.8963, 0.6696], ["O", 0.4701, 0.054, 0.8386], ["O", 0.8038, 0.5528, 0.5599], ["B", 0.6347, 0.8869, 0.5823], ["O", 0.5433, 0.2406, 0.7158], ["Sm", 0.3326, 0.2025, 0.7315], ["Sm", 0.7097, 0.7721, 0.3947], ["O", 0.7196, 0.7585, 0.5007], ["O", 0.9959, 0.3987, 0.7712], ["B", 0.0954, 0.429, 0.2631], ["O", 0.586, 0.5648, 0.3621], ["B", 0.351, 0.9525, 0.8196], ["B", 0.1853, 0.6218, 0.6508], ["Sm", 0.2343, 0.2146, 0.6067], ["B", 0.0375, 0.6009, 0.2834], ["O", 0.6054, 0.8397, 0.4474], ["O", 0.6422, 0.3206, 0.4895], ["B", 0.8589, 0.3206, 0.7641], ["Sm", 0.602, 0.536, 0.5233], ["O", 0.7433, 0.0052, 0.2713], ["O", 0.8077, 0.3429, 0.3285], ["O", 0.3182, 0.5808, 0.7737], ["Sm", 0.3735, 0.7105, 0.3209], ["Sm", 0.722, 0.4904, 0.7203], ["O", 0.3698, 0.5451, 0.3794], ["B", 0.331, 0.2728, 0.5018], ["O", 0.2435, 0.6533, 0.4675], ["B", 0.9679, 0.9492, 0.311], ["O", 0.0232, 0.873, 0.2955], ["O", 0.6337, 0.4399, 0.2717], ["Sm", 0.145, 0.2926, 0.3355], ["O", 0.5096, 0.4025, 0.8878], ["Sm", 0.1793, 0.8672, 0.3444], ["O", 0.9224, 0.0615, 0.7024], ["O", 0.9647, 0.6296, 0.8357], ["O", 0.7711, 0.9502, 0.5878], ["O", 0.7602, 0.3487, 0.7774], ["B", 0.8564, 0.6125, 0.8167], ["B", 0.4989, 0.4613, 0.6504], ["O", 0.485, 0.6256, 0.493], ["B", 0.9797, 0.3414, 0.5117], ["B", 0.4458, 0.4845, 0.3638], ["Sm", 0.3979, 0.9483, 0.613], ["O", 0.3859, 0.9044, 0.2965], ["B", 0.6515, 0.3916, 0.4434], ["O", 0.0574, 0.3354, 0.4728], ["O", 0.341, 0.8002, 0.3966], ["O", 0.3574, 0.118, 0.584], ["B", 0.4432, 0.3824, 0.8425], ["Sm", 0.4177, 0.7228, 0.7051], ["O", 0.5651, 0.8368, 0.5366], ["O", 0.6046, 0.8313, 0.3334], ["O", 0.1493, 0.9757, 0.4105], ["O", 0.1456, 0.1247, 0.6896], ["O", 0.2974, 0.9765, 0.6803], ["H", 0.9572, 0.7274, 0.2892], ["H", 0.5418, 0.6009, 0.2727], ["H", 0.6067, 0.2019, 0.3293], ["H", 0.3902, 0.5361, 0.2559], ["H", 0.5267, 0.4851, 0.9042], ["H", 0.2303, 0.7009, 0.8744], ["H", 0.4422, 0.2043, 0.8341], ["H", 0.0979, 0.5798, 0.8954]]}, "structure_after_r2scan": {"lattice_angstrom": [[11.424, 0.0, 0.0], [-5.712, 9.894, 0.0], [0.0, 0.0, 26.051]], "sites_fractional": [["W", 0.1748, 0.6356, 0.0694], ["Se", 0.8418, 0.3021, 0.0059], ["Se", 0.8419, 0.3007, 0.1336], ["W", 0.3415, 0.9686, 0.0692], ["Se", 0.0078, 0.635, 0.0054], ["Se", 0.0088, 0.6369, 0.1336], ["W", 0.1747, 0.1352, 0.0696], ["Se", 0.8424, 0.8032, 0.0047], ["Se", 0.8413, 0.8023, 0.1335], ["W", 0.3417, 0.4684, 0.0689], ["Se", 0.0086, 0.1354, 0.0053], ["Se", 0.0078, 0.1343, 0.134], ["W", 0.5077, 0.802, 0.0686], ["Se", 0.1741, 0.468, 0.0054], ["Se", 0.1759, 0.4688, 0.1331], ["W", 0.5082, 0.3019, 0.0693], ["Se", 0.1749, 0.969, 0.0052], ["Se", 0.1749, 0.9685, 0.1336], ["W", 0.6755, 0.6369, 0.0686], ["Se", 0.3412, 0.3011, 0.0052], ["Se", 0.3418, 0.3024, 0.1336], ["W", 0.8416, 0.9689, 0.0693], ["Se", 0.5078, 0.6351, 0.0045], ["Se", 0.5084, 0.6359, 0.1324], ["W", 0.6739, 0.1345, 0.0694], ["Se", 0.3406, 0.8019, 0.0048], ["Se", 0.3419, 0.802, 0.1335], ["W", 0.8421, 0.4693, 0.07], ["Se", 0.5082, 0.1355, 0.005], ["Se", 0.507, 0.1346, 0.1335], ["W", 0.0081, 0.8024, 0.0693], ["Se", 0.676, 0.4687, 0.0054], ["Se", 0.6745, 0.4714, 0.1327], ["W", 0.0086, 0.301, 0.0697], ["Se", 0.675, 0.9693, 0.005], ["Se", 0.6739, 0.9673, 0.1333], ["O", 0.5701, 0.9391, 0.7285], ["B", 0.5775, 0.7713, 0.4881], ["B", 0.1915, 0.7087, 0.4102], ["O", 0.9279, 0.7909, 0.5837], ["O", 0.8572, 0.2442, 0.6201], ["O", 0.9022, 0.4508, 0.4164], ["O", 0.422, 0.362, 0.4674], ["Sm", 0.3506, 0.1861, 0.4036], ["B", 0.7358, 0.941, 0.2954], ["B", 0.4704, 0.055, 0.3149], ["Sm", 0.962, 0.6029, 0.4779], ["O", 0.0728, 0.4179, 0.3723], ["B", 0.3065, 0.0691, 0.535], ["O", 0.5888, 0.1397, 0.6439], ["O", 0.7503, 0.608, 0.8025], ["O", 0.4766, 0.0956, 0.4486], ["Sm", 0.5973, 0.1191, 0.7743], ["B", 0.8581, 0.6551, 0.5974], ["Sm", 0.7316, 0.3105, 0.5736], ["O", 0.1654, 0.252, 0.4171], ["O", 0.0834, 0.2948, 0.6238], ["O", 0.4882, 0.4806, 0.5972], ["O", 0.2732, 0.1392, 0.4981], ["O", 0.3989, 0.3547, 0.6727], ["B", 0.041, 0.1975, 0.4407], ["B", 0.9679, 0.2511, 0.5977], ["O", 0.9404, 0.636, 0.2777], ["O", 0.4369, 0.4824, 0.8156], ["B", 0.02, 0.8609, 0.4214], ["Sm", 0.2595, 0.4846, 0.4485], ["O", 0.7336, 0.5243, 0.4538], ["Sm", 0.1368, 0.6323, 0.7866], ["O", 0.3824, 0.0921, 0.3354], ["O", 0.036, 0.3056, 0.2566], ["O", 0.4993, 0.6204, 0.2616], ["O", 0.8438, 0.9217, 0.3123], ["Sm", 0.9095, 0.9488, 0.5178], ["B", 0.9519, 0.4162, 0.3741], ["O", 0.1712, 0.5377, 0.6856], ["Sm", 0.8123, 0.2468, 0.2631], ["B", 0.0166, 0.0349, 0.6856], ["O", 0.9085, 0.7849, 0.3886], ["O", 0.1827, 0.5884, 0.876], ["O", 0.6164, 0.3384, 0.3962], ["O", 0.2385, 0.5106, 0.2679], ["O", 0.4318, 0.2706, 0.82], ["O", 0.6742, 0.322, 0.2284], ["B", 0.562, 0.1633, 0.4876], ["O", 0.1757, 0.7072, 0.2835], ["B", 0.9645, 0.6301, 0.6738], ["O", 0.8189, 0.2171, 0.7339], ["O", 0.0658, 0.0245, 0.5857], ["O", 0.0622, 0.6434, 0.6404], ["O", 0.276, 0.7937, 0.7285], ["O", 0.2426, 0.3386, 0.7655], ["O", 0.6098, 0.144, 0.3225], ["O", 0.5602, 0.5873, 0.6829], ["Sm", 0.7338, 0.0438, 0.668], ["B", 0.5976, 0.2486, 0.6695], ["B", 0.9977, 0.9099, 0.6135], ["O", 0.2949, 0.7227, 0.6301], ["O", 0.0757, 0.6953, 0.3925], ["B", 0.6632, 0.4109, 0.253], ["O", 0.5518, 0.8795, 0.6234], ["O", 0.9576, 0.2072, 0.5461], ["O", 0.2496, 0.3319, 0.5241], ["O", 0.2903, 0.943, 0.5292], ["O", 0.933, 0.3976, 0.5243], ["B", 0.3013, 0.9217, 0.7259], ["O", 0.2658, 0.8271, 0.8368], ["O", 0.9955, 0.8267, 0.4735], ["O", 0.8531, 0.6297, 0.65], ["Sm", 0.0663, 0.3117, 0.7137], ["O", 0.4001, 0.3727, 0.3518], ["Sm", 0.4134, 0.8801, 0.4699], ["B", 0.3302, 0.4667, 0.7838], ["O", 0.9522, 0.608, 0.7245], ["O", 0.0244, 0.5003, 0.2421], ["Sm", 0.7922, 0.5458, 0.3584], ["O", 0.0762, 0.1019, 0.3157], ["O", 0.6736, 0.3736, 0.6488], ["O", 0.9435, 0.0673, 0.4449], ["O", 0.3368, 0.0017, 0.7717], ["O", 0.5811, 0.1055, 0.5301], ["O", 0.9815, 0.908, 0.6654], ["O", 0.4675, 0.0538, 0.8455], ["O", 0.8027, 0.5591, 0.5606], ["B", 0.6223, 0.8802, 0.5796], ["O", 0.543, 0.2421, 0.7176], ["Sm", 0.3271, 0.1958, 0.7354], ["Sm", 0.7247, 0.8183, 0.3909], ["O", 0.7039, 0.7664, 0.4928], ["O", 0.9929, 0.4033, 0.7766], ["B", 0.1066, 0.4433, 0.2532], ["O", 0.6023, 0.5921, 0.3717], ["B", 0.3527, 0.9523, 0.8244], ["B", 0.176, 0.6316, 0.6522], ["Sm", 0.2534, 0.2507, 0.605], ["B", 0.0511, 0.6179, 0.2677], ["O", 0.5844, 0.8523, 0.4444], ["O", 0.6359, 0.307, 0.4883], ["B", 0.8593, 0.3341, 0.7638], ["Sm", 0.5866, 0.5423, 0.5162], ["O", 0.7535, 0.0334, 0.2606], ["O", 0.8684, 0.3874, 0.3313], ["O", 0.3223, 0.5781, 0.7716], ["Sm", 0.3861, 0.7247, 0.3092], ["Sm", 0.7107, 0.5056, 0.7233], ["O", 0.3751, 0.5579, 0.3723], ["B", 0.3138, 0.2802, 0.4976], ["O", 0.1985, 0.6579, 0.4594], ["B", 0.9851, 0.9753, 0.301], ["O", 0.0214, 0.8884, 0.2802], ["O", 0.6563, 0.4967, 0.2811], ["Sm", 0.1763, 0.3223, 0.3267], ["O", 0.5166, 0.4199, 0.8897], ["Sm", 0.1854, 0.8848, 0.3274], ["O", 0.9236, 0.0629, 0.7036], ["O", 0.9673, 0.6356, 0.8388], ["O", 0.7583, 0.9361, 0.5845], ["O", 0.7597, 0.36, 0.7781], ["B", 0.8574, 0.6196, 0.822], ["B", 0.4885, 0.4804, 0.65], ["O", 0.4623, 0.6317, 0.4855], ["B", 0.9671, 0.3034, 0.5109], ["B", 0.4655, 0.5076, 0.3646], ["Sm", 0.3927, 0.9543, 0.6098], ["O", 0.4163, 0.9352, 0.2911], ["B", 0.6619, 0.3872, 0.4428], ["O", 0.0228, 0.3016, 0.4645], ["O", 0.3146, 0.792, 0.3871], ["O", 0.3646, 0.1387, 0.5795], ["B", 0.4612, 0.3946, 0.8422], ["Sm", 0.4281, 0.72, 0.6997], ["O", 0.5472, 0.8321, 0.5351], ["O", 0.6199, 0.8582, 0.3233], ["O", 0.1445, 0.9614, 0.404], ["O", 0.148, 0.1384, 0.6859], ["O", 0.3031, 0.9914, 0.6835], ["H", 0.9592, 0.7335, 0.2747], ["H", 0.5668, 0.5937, 0.2683], ["H", 0.6212, 0.2119, 0.3482], ["H", 0.4203, 0.5425, 0.2474], ["H", 0.5354, 0.5065, 0.9028], ["H", 0.23, 0.687, 0.8808], ["H", 0.4495, 0.2091, 0.8413], ["H", 0.1027, 0.5541, 0.8972]]}, "definitions": "The barrier for holes is the channel's valence edge less the insulator's, and that for electrons is the insulator's conduction edge less the channel's. By our own rule, the glass's valence edge passes over one filled level for every 20 anions, which in oxides usually puts it 0.2 to 0.7 eV under the highest, and with nitrogen can put it further. Its conduction edge passes over up to as many empty levels that are spread over fewer than ten atoms.", "run_times": ["r²SCAN and HSE06 on the channel in our DFT code, 2 runs (3 to 12 atoms): 24 to 45 s each on 16 vCPUs (AMD EPYC, Intel Xeon).", "melt, quench and vibrations of the glass with PET-MAD, 6 runs (115 atoms): 2,542 to 2,805 s each on 4 vCPUs (AMD EPYC).", "r²SCAN relaxation of the glass in our DFT code, 6 runs (115 atoms): 253 to 701 s each on 16 vCPUs (AMD EPYC, Intel Xeon).", "levels of the glass in our DFT code, once with HSE06 and twice with dielectric-dependent PBE0, 6 runs (115 atoms): 222 to 507 s each on 16 vCPUs (AMD EPYC, Intel Xeon).", "melt and quench of the film with PET-MAD, 16 runs (147 atoms): 1,626 to 2,981 s each on 4 vCPUs (AMD EPYC).", "relaxation of the sheet on the film with PET-MAD and D3, 16 runs (183 atoms): 457 to 768 s each on 4 vCPUs (AMD EPYC).", "r²SCAN+rVV10 relaxation of the stack in our DFT code, 16 runs (183 atoms): 88 to 187 s each on 16 vCPUs (AMD EPYC, Intel Xeon)."]}